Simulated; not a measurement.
{"material": "Re(0001) on WSi-ended W₅Si₃(110) (W₅Si₃ structure)", "family": "metal films on silicides and a germanide", "design": {"metal": "Re(0001)", "substrate": "W5Si3(110):WSi"}, "interface": "Re(0001) on WSi-ended W₅Si₃(110) (W₅Si₃ structure)", "metal_structure": "hcp", "model": "A clean film on a clean face, at 0 K. It is strained to a common cell with at least six of its atoms to a layer, and never to a smaller one or a multiple of that, even where the two lattices match, so it usually meets the face at many different sites. The work of adhesion is the work to part them, or twice the metal's surface energy if that is less. The contact angle follows from it by the Young–Dupré equation.", "method": "r²SCAN+rVV10 with PAW at 450 eV, in the DFT code. The learned potential PET-MAD searched for the face's reconstruction and the film's placing, and DFT relaxed the lowest that it found, with the ceramic's lower half held and the film's outer layers rigid. There is no dipole correction. Each material's crystal and surface energy, and an insulator's band edges, were calculated once beforehand, and aren't among this design's timed runs.", "check_against_measurements": {"summary": "No measurement of wetting was found for these crystals, so the values are unchecked. On insulating oxides and halides, the same method's changes were 0.73 J/m² off, against 0.84 for predicting none.", "properties": {}}, "warnings": ["This face's ending names its highest atoms, or an ionic crystal's highest cation, which needn't make up its whole outer plane."], "work_of_adhesion_J_per_m2": 5.15, "work_to_part_J_per_m2": 5.15, "work_to_part_before_sides_relax_J_per_m2": 5.92, "work_to_part_by_PET_MAD_J_per_m2": 4.55, "given_back_as_sides_relax_J_per_m2": {"film": 0.54, "ceramic": 0.23}, "contact_angle_degrees": 53, "metal_surface_energy_J_per_m2": 3.21, "ceramic_surface_energy_mean_of_both_faces_J_per_m2": 2.75, "first_layer_above_highest_ceramic_atom_angstrom": 2.01, "first_layer_to_nearest_ceramic_atom": {"Re–W": {"least_angstrom": 2.48, "mean_angstrom": 2.69, "film_atoms": 10, "film_atoms_near_the_least": 8, "near_means_within_angstrom": 0.35}, "Re–Si": {"least_angstrom": 2.36, "mean_angstrom": 3.11, "film_atoms": 10, "film_atoms_near_the_least": 3, "near_means_within_angstrom": 0.35}}, "in_the_top_angstrom_of_a_cell_of_the_bare_face": "1 Si and 2 W", "area_angstrom2": 66.9, "film_principal_strains": [0.0573, -0.035], "angle_as_laid_between_film_shortest_in_plane_bond_and_face_shortest_repeat_degrees": 14.1, "k_mesh": [4, 3, 1], "crystals": ["W₅Si₃ is indexed in I4/mcm, with a = 9.601 Å, c = 4.930 Å, as DFT relaxed it. It started from the Materials Project's entry mp-31219, which PET-MAD relaxed first."], "structure_relaxed_by_PET_MAD": {"cell_angstrom": [[5.54, 4.634, 0.0], [-3.366, 9.269, 0.0], [0.0, 0.0, 32.206]], "elements": ["W", "W", "W", "W", "Si", "Si", "W", "W", "W", "W", "Si", "Si", "Si", "Si", "W", "W", "W", "W", "W", "W", "W", "W", "Si", "Si", "W", "W", "W", "W", "Si", "Si", "Si", "Si", "W", "W", "W", "W", "Si", "Si", "W", "W", "W", "W", "Si", "Si", "Si", "Si", "W", "W", "W", "W", "W", "W", "W", "W", "Si", "Si", "W", "W", "W", "W", "Si", "Si", "Si", "Si", "Re", "Re", "Re", "Re", "Re", "Re", "Re", "Re", "Re", "Re", "Re", "Re", "Re", "Re", "Re", "Re", "Re", "Re", "Re", "Re", "Re", "Re", "Re", "Re", "Re", "Re", "Re", "Re", "Re", "Re", "Re", "Re", "Re", "Re", "Re", "Re", "Re", "Re", "Re", "Re"], "positions_angstrom": [[0.394, 5.267, 17.967], [-1.7, 9.979, 17.926], [2.908, 6.274, 17.928], [0.968, 10.941, 17.95], [0.633, 8.355, 18.012], [2.337, 3.494, 18.04], [2.998, 8.982, 17.257], [4.686, 4.237, 17.207], [-1.542, 7.112, 17.289], [-0.009, 2.658, 17.186], [-0.655, 4.978, 15.697], [-2.385, 9.632, 15.62], [3.681, 6.599, 15.62], [2.04, 11.198, 15.698], [1.098, 6.972, 15.708], [2.747, 2.318, 15.684], [0.192, 9.252, 15.695], [1.958, 4.642, 15.685], [-1.549, 7.283, 14.324], [0.112, 2.675, 14.324], [2.887, 8.94, 14.346], [4.58, 4.254, 14.316], [0.675, 8.102, 13.4], [2.346, 3.474, 13.391], [2.78, 6.262, 13.274], [1.1, 10.882, 13.305], [0.237, 5.337, 13.304], [-1.445, 9.958, 13.275], [-0.421, 1.156, 12.295], [-2.104, 5.792, 12.293], [-1.264, 3.481, 12.296], [-2.942, 8.103, 12.294], [-0.616, 7.644, 11.274], [1.067, 3.01, 11.274], [1.948, 8.576, 11.274], [3.631, 3.941, 11.274], [1.508, 5.793, 11.167], [-0.175, 10.427, 11.167], [3.756, 6.61, 10.247], [2.073, 11.244, 10.247], [-0.741, 4.976, 10.247], [-2.424, 9.611, 10.247], [-1.482, 7.33, 8.897], [0.201, 2.696, 8.897], [2.814, 8.89, 8.897], [4.497, 4.256, 8.897], [0.242, 9.277, 8.89], [1.925, 4.643, 8.89], [1.09, 6.943, 8.89], [-0.593, 11.578, 8.89], [-0.7, 4.992, 7.539], [-2.383, 9.626, 7.539], [3.715, 6.595, 7.539], [2.032, 11.229, 7.539], [1.508, 5.794, 6.473], [-0.175, 10.428, 6.473], [1.947, 8.574, 6.581], [3.63, 3.94, 6.581], [-0.614, 7.646, 6.581], [1.069, 3.012, 6.581], [4.277, 8.11, 5.501], [2.594, 12.744, 5.501], [-0.42, 1.159, 5.5], [-2.102, 5.793, 5.5], [7.677, 9.88, 20.187], [6.326, 7.676, 19.992], [5.006, 5.454, 19.767], [9.31, 7.745, 20.099], [6.107, 12.078, 20.176], [4.497, 10.048, 20.027], [9.041, 12.325, 20.039], [4.723, 14.538, 20.246], [3.079, 12.425, 19.709], [7.414, 14.493, 20.085], [7.633, 11.568, 22.25], [6.141, 9.301, 22.25], [4.948, 6.935, 22.193], [9.209, 9.275, 22.277], [6.044, 13.86, 22.338], [4.566, 11.628, 22.24], [3.355, 9.248, 22.32], [7.781, 6.979, 22.228], [3.064, 13.912, 22.23], [7.35, 16.199, 22.193], [7.652, 10.012, 24.481], [6.326, 7.695, 24.481], [5.001, 5.378, 24.481], [9.215, 7.695, 24.481], [6.088, 12.329, 24.481], [4.763, 10.012, 24.481], [8.977, 12.329, 24.481], [4.524, 14.646, 24.481], [3.199, 12.329, 24.481], [7.413, 14.646, 24.481], [7.572, 11.557, 26.706], [6.247, 9.239, 26.706], [4.922, 6.922, 26.706], [9.136, 9.239, 26.706], [6.008, 13.874, 26.706], [4.683, 11.557, 26.706], [3.358, 9.239, 26.706], [7.811, 6.922, 26.706], [3.12, 13.874, 26.706], [7.334, 16.191, 26.706]]}, "structure_relaxed_by_DFT": {"cell_angstrom": [[5.54, 4.634, 0.0], [-3.366, 9.269, 0.0], [0.0, 0.0, 32.206]], "elements": ["W", "W", "W", "W", "Si", "Si", "W", "W", "W", "W", "Si", "Si", "Si", "Si", "W", "W", "W", "W", "W", "W", "W", "W", "Si", "Si", "W", "W", "W", "W", "Si", "Si", "Si", "Si", "W", "W", "W", "W", "Si", "Si", "W", "W", "W", "W", "Si", "Si", "Si", "Si", "W", "W", "W", "W", "W", "W", "W", "W", "Si", "Si", "W", "W", "W", "W", "Si", "Si", "Si", "Si", "Re", "Re", "Re", "Re", "Re", "Re", "Re", "Re", "Re", "Re", "Re", "Re", "Re", "Re", "Re", "Re", "Re", "Re", "Re", "Re", "Re", "Re", "Re", "Re", "Re", "Re", "Re", "Re", "Re", "Re", "Re", "Re", "Re", "Re", "Re", "Re", "Re", "Re", "Re", "Re"], "positions_angstrom": [[0.348, 5.304, 17.924], [-1.664, 10.011, 17.896], [2.859, 6.307, 17.898], [1.014, 10.958, 17.932], [0.658, 8.34, 17.96], [2.322, 3.537, 17.995], [3.001, 8.989, 17.213], [4.702, 4.277, 17.23], [-1.543, 7.154, 17.269], [-0.009, 2.652, 17.16], [-0.653, 4.996, 15.666], [-2.364, 9.619, 15.616], [3.664, 6.609, 15.608], [2.046, 11.203, 15.684], [1.084, 6.978, 15.645], [2.765, 2.34, 15.653], [0.212, 9.274, 15.654], [1.954, 4.654, 15.652], [-1.554, 7.303, 14.31], [0.126, 2.673, 14.334], [2.884, 8.937, 14.338], [4.573, 4.269, 14.314], [0.664, 8.123, 13.373], [2.345, 3.483, 13.372], [2.79, 6.264, 13.279], [1.11, 10.894, 13.304], [0.221, 5.322, 13.299], [-1.462, 9.97, 13.279], [-0.423, 1.159, 12.294], [-2.103, 5.793, 12.293], [-1.266, 3.48, 12.295], [-2.945, 8.108, 12.29], [-0.616, 7.644, 11.274], [1.067, 3.01, 11.274], [1.948, 8.576, 11.274], [3.631, 3.941, 11.274], [1.508, 5.793, 11.167], [-0.175, 10.427, 11.167], [3.756, 6.61, 10.247], [2.073, 11.244, 10.247], [-0.741, 4.976, 10.247], [-2.424, 9.611, 10.247], [-1.482, 7.33, 8.897], [0.201, 2.696, 8.897], [2.814, 8.89, 8.897], [4.497, 4.256, 8.897], [0.242, 9.277, 8.89], [1.925, 4.643, 8.89], [1.09, 6.943, 8.89], [-0.593, 11.578, 8.89], [-0.7, 4.992, 7.539], [-2.383, 9.626, 7.539], [3.715, 6.595, 7.539], [2.032, 11.229, 7.539], [1.508, 5.794, 6.473], [-0.175, 10.428, 6.473], [1.947, 8.574, 6.581], [3.63, 3.94, 6.581], [-0.614, 7.646, 6.581], [1.069, 3.012, 6.581], [4.277, 8.11, 5.501], [2.594, 12.744, 5.501], [-0.42, 1.159, 5.5], [-2.102, 5.793, 5.5], [7.638, 9.898, 20.145], [6.347, 7.636, 19.94], [5.006, 5.452, 19.756], [9.309, 7.742, 20.049], [6.104, 12.089, 20.15], [4.445, 10.056, 19.987], [9.068, 12.295, 20.044], [4.676, 14.552, 20.236], [3.081, 12.407, 19.699], [7.381, 14.47, 20.052], [7.578, 11.59, 22.211], [6.128, 9.31, 22.169], [4.917, 6.944, 22.143], [9.158, 9.283, 22.216], [6.003, 13.901, 22.302], [4.565, 11.657, 22.168], [3.338, 9.266, 22.25], [7.745, 7.002, 22.172], [3.047, 13.9, 22.155], [7.324, 16.202, 22.116], [7.649, 9.982, 24.416], [6.324, 7.664, 24.416], [4.998, 5.347, 24.416], [9.213, 7.664, 24.416], [6.085, 12.299, 24.416], [4.76, 9.982, 24.416], [8.974, 12.299, 24.416], [4.522, 14.616, 24.416], [3.196, 12.299, 24.416], [7.411, 14.616, 24.416], [7.57, 11.526, 26.641], [6.244, 9.209, 26.641], [4.919, 6.892, 26.641], [9.133, 9.209, 26.641], [6.006, 13.844, 26.641], [4.681, 11.526, 26.641], [3.355, 9.209, 26.641], [7.808, 6.892, 26.641], [3.117, 13.844, 26.641], [7.331, 16.161, 26.641]]}, "run_times": ["search of a film's placings with PET-MAD (104 atoms): 93 s on 16 vCPUs (AMD EPYC).", "r²SCAN+rVV10 relaxation of a slab, 5 runs (40 to 104 atoms): 62 to 526 s each on 16 vCPUs (AMD EPYC, Intel Xeon)."]}